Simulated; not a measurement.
{"formula": "Lu4Ru7Ge6", "space_group": "Im-3m", "property": "electric field gradients and quadrupole couplings", "method": {"name": "r²SCAN", "program": "dft", "known_error": "In our tests on 74 crystals, 83 quadrupole couplings of various elements lay typically 10% from the measured ones, and within 25% four times in five, though small ones can be far off."}, "notes": ["The gradients are for atoms at rest. Vzz is the tensor's principal value of largest size. A coupling is the size of eQVzz/h, for the isotope's tabulated quadrupole moment Q (Stone, IAEA, INDC(NDS)-0833, 2021). A site's number counts its element's sites in the structure's order.", "Spin–orbit coupling is left out, which can move the gradients at and beside Lu. In our tests it moved some heavy elements' by next to nothing, and Bi's in Bi₂Se₃ by over half."], "caution": "Some of these results are doubtful; see the notes after them.", "values": {"sites": {"Lu": {"Vzz_1e21_V_per_m2": 26.6, "asymmetry": 0.0, "isotope": "175Lu", "quadrupole_coupling_size_MHz": 2246, "highest_NQR_line_MHz": 481}, "Ru1": {"Vzz_1e21_V_per_m2": 0.0}, "Ru2": {"Vzz_1e21_V_per_m2": 0.43, "asymmetry": 0.0, "isotope": "101Ru", "quadrupole_coupling_size_MHz": 4.81, "highest_NQR_line_MHz": 1.44}, "Ge": {"Vzz_1e21_V_per_m2": 2.56, "asymmetry": 0.0, "Vzz_axis": "along ⟨100⟩ (towards a neighbouring Ru)", "isotope": "73Ge", "quadrupole_coupling_size_MHz": 12.2, "highest_NQR_line_MHz": 2.03}}}, "structure": {"cell": {"a": 8.239}, "sites": [["Lu", "8c", 0.25, 0.25, 0.25], ["Ru", "2a", 0, 0, 0], ["Ru", "12d", 0.25, 0, 0.5], ["Ge", "12e", 0.3143, 0, 0]], "relaxed_in": "r²SCAN", "starting_structure": "a measured one from the Crystallography Open Database"}, "ground_state": {"method": "r²SCAN", "program": "dft", "energy_above_hull_meV_per_atom": 3, "magnetic_order": "none"}, "notes_on_the_results": {"notes": ["Among the atoms of Ge, Vzz lies along 3 different directions.", "By Löwdin's projections, Ge's p orbital along the axis of Vzz holds 0.92 electrons, and the two across it 1.00 each on average. These counts move charge from anions to cations, so they compare only between sites with like neighbours, and to about 0.03 electron. In our tests an imbalance of under 0.2 electron followed the gradient poorly.", "At Lu and Ru2, a coarser mesh of k-points may change the gradient by up to a quarter, or by 0.04 × 10²¹ V/m² where it is small."]}, "run_times": {"this_property": ["r²SCAN single point with electric field gradients (17 atoms, 9×9×9 k-mesh): 14 s on 16 vCPUs (AMD EPYC).", "r²SCAN single point with electric field gradients (17 atoms, 7×7×7 k-mesh): 21 s on 4 vCPUs (AMD EPYC).", "r²SCAN single point (17 atoms, 7×7×7 k-mesh): 34 s on 4 vCPUs (AMD EPYC).", "Together these used 7.4 vCPU-minutes."]}}